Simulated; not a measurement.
{"formula": "Sc2VO5", "space_group": "P1", "property": "relaxed structure and formation energy", "method": {"name": "r²SCAN+U (U = 1 eV on V)", "program": "dft", "known_error": "On oxides and halides with a U in our tests, it missed measured formation enthalpies by 0.03 eV per atom and volumes by 1% on average. Its competing phases and elements may have used one too. Put on one zero, their energies agreed within 0.13 meV per atom in nine of ten, but about one magnetic run in fifty ended in another state."}, "notes": ["A learned potential took the relaxation's first steps, and DFT finished it. No distortion of lower symmetry was looked for, except any that an order of spins or orbitals brings, so the crystal may be unstable against one.", "The hull is built from a list of measured and predicted phases of these elements, in the same method. Most of those were relaxed by a learned potential and then loosely by DFT, which in a few left the potential's cell as it was.", "The energies of the metals with a U, and of O₂, F₂ and Cl₂, each have a shift that is fitted to measured formation enthalpies.", "A label such as Sc1 counts that element's sites, in the structure's order.", "The formation energy is relative to hcp Sc (ferromagnetic in r²SCAN, unlike the real metal; the moments lower that metal by about 40 meV per Sc atom), V's fitted energy and O₂'s fitted energy.", "In our tests on oxides, the gap in r²SCAN with a U missed measured ones by 0.5 eV on average, and was about as often too wide as too narrow.", "r²SCAN+U can choose the wrong magnetic order, or give one to a crystal that really has none.", "With a U, an order of the d orbitals can distort a crystal far more than it really does."], "caution": "Some of these results are doubtful; see the notes after them.", "values": {"formation_energy_eV_per_atom": -3.4, "energy_above_hull_meV_per_atom": 0, "band_gap_eV": 0.89, "gap_is_direct": false, "least_direct_gap_eV": 0.92, "density_g_per_cm3": 4.16, "volume_Å3_per_atom": 11.02, "magnetic_order": "ferromagnetic", "kind_of_order_is_decided_in_this_method": false, "net_moment_μB_per_formula_unit": 1.0, "dimensions_of_bonding": 3, "is_polar": true, "nearest_neighbours_Å": {"V–O": 1.71, "Sc–O": 2.04}, "neighbours": {"Sc1, Sc6 and Sc7": "7 O (6 at 2.04 to 2.27 and 1 at 2.64 to 2.84 Å) [more O from 3.02 Å]", "Sc2, Sc4, Sc5 and Sc9": "7 O at 2.04 to 2.50 Å", "Sc3, Sc8 and Sc10": "7 O (6 at 2.04 to 2.24 and 1 at 2.56 to 2.62 Å)", "V1": "4 O (1 at 1.71, 1 at 1.72 and 2 at 1.73 Å) [VO₄ tetrahedron]", "V2, V4 and V5": "6 O (5 at 1.74 to 1.98 and 1 at 2.22 to 2.25 Å) [VO₆ octahedron, uneven bonds, angles 78 to 100°]", "V3": "6 O at 1.95 to 2.14 Å [VO₆ octahedron, angles 82 to 99°]", "O1, O6, O10, O15 and O20": "1 V at 1.94 to 1.97 Å and 3 Sc at 2.06 to 2.22 Å", "O2, O16, O21 and O24": "4 Sc at 2.06 to 2.18 Å", "O3": "4 Sc (2 at 2.04, 1 at 2.05 and 1 at 2.06 Å)", "O4, O9, O11 and O14": "2 V (1 at 1.71 to 1.73 and 1 at 2.14 to 2.25 Å) and 2 Sc at 2.39 to 2.64 Å", "O5 and O25": "1 V at 1.74 to 1.76 Å and 2 Sc at 2.14 to 2.18 Å", "O7 and O23": "4 Sc at 2.04 to 2.28 Å", "O8, O12, O13, O19 and O22": "2 V at 1.88 to 2.01 Å and 2 Sc at 2.14 to 2.29 Å", "O17": "1 V at 1.78 Å and 3 Sc (1 at 2.13, 1 at 2.19 and 1 at 2.84 Å)", "O18": "2 V at 1.89 and 1.91 Å (136° apart) and 2 Sc at 2.22 and 2.76 Å"}, "shortest_distances_of_other_pairs_Å": {"Sc–V": 3.07, "Sc–Sc": 3.18, "V–V": 3.36}, "lowest_mixture_of_other_formulas": [{"formula": "Sc2O3", "space_group": "Ia-3", "share_of_atoms": 0.5, "formation_energy_eV_per_atom": -3.946, "structure_is_from": "the Materials Project"}, {"formula": "ScVO4", "space_group": "I4_1/amd", "share_of_atoms": 0.3, "formation_energy_eV_per_atom": -3.066, "structure_is_from": "the Materials Project"}, {"formula": "V3O5", "space_group": "P-1", "share_of_atoms": 0.2, "formation_energy_eV_per_atom": -2.519, "structure_is_from": "the Materials Project"}], "energy_above_that_mixture_meV_per_atom": -3}, "measured": ["The calculation began from the structure of COD 4501810 (Crystal Growth & Design, 2010, doi:10.1021/cg1004962).", "Measured on Sc2VO5 (I-4): volume 11.08 Å³/atom (296 K, diffraction)."], "structure": {"cell": {"a": 7.755, "b": 7.801, "c": 9.103, "alpha": 64.82, "beta": 64.91, "gamma": 89.68}, "sites": [["Sc", "1a", 0, 0, 0], ["Sc", "1a", 0.012, 0.459, 0.7278], ["Sc", "1a", 0.1301, 0.8653, 0.3584], ["Sc", "1a", 0.1645, 0.348, 0.0364], ["Sc", "1a", 0.2712, 0.8099, 0.7327], ["Sc", "1a", 0.533, 0.7657, 0.3672], ["Sc", "1a", 0.6125, 0.5851, 0.7414], ["Sc", "1a", 0.7601, 0.0949, 0.3996], ["Sc", "1a", 0.8057, 0.6139, 0.0305], ["Sc", "1a", 0.8579, 0.5005, 0.3989], ["V", "1a", 0.3161, 0.3087, 0.3806], ["V", "1a", 0.3821, 0.7637, 0.0466], ["V", "1a", 0.4378, 0.2318, 0.7135], ["V", "1a", 0.5849, 0.1793, 0.0474], ["V", "1a", 0.8561, 0.0374, 0.7101], ["O", "1a", 0.0087, 0.8951, 0.824], ["O", "1a", 0.0159, 0.0565, 0.199], ["O", "1a", 0.0625, 0.558, 0.8834], ["O", "1a", 0.0831, 0.3157, 0.5189], ["O", "1a", 0.1423, 0.6854, 0.2274], ["O", "1a", 0.1741, 0.2764, 0.8262], ["O", "1a", 0.2437, 0.7298, 0.534], ["O", "1a", 0.3081, 0.9541, 0.881], ["O", "1a", 0.3111, 0.2129, 0.2433], ["O", "1a", 0.3529, 0.6075, 0.9338], ["O", "1a", 0.4089, 0.1641, 0.5195], ["O", "1a", 0.4305, 0.917, 0.1567], ["O", "1a", 0.4602, 0.2879, 0.9019], ["O", "1a", 0.4668, 0.5371, 0.2425], ["O", "1a", 0.5641, 0.506, 0.5523], ["O", "1a", 0.5644, 0.8323, 0.564], ["O", "1a", 0.6559, 0.0771, 0.2235], ["O", "1a", 0.6558, 0.8138, 0.891], ["O", "1a", 0.7035, 0.1928, 0.6043], ["O", "1a", 0.7246, 0.4486, 0.9295], ["O", "1a", 0.8028, 0.7364, 0.1971], ["O", "1a", 0.8209, 0.1571, 0.8713], ["O", "1a", 0.8911, 0.3812, 0.2294], ["O", "1a", 0.8956, 0.6162, 0.5563], ["O", "1a", 0.9415, 0.9781, 0.5313]], "relaxed_in": "r²SCAN+U (U = 1 eV on V)", "before_relaxation": {"source": "a measured one from the Crystallography Open Database", "space_group": "I-4", "cell": {"a": 7.79, "c": 14.605}, "sites": [["Sc", "4e", 0, 0, 0.3141], ["Sc", "8g", 0.0503, 0.2974, 0.5094], ["Sc", "8g", 0.1303, 0.3212, 0.1737], ["V", "2a", 0, 0, 0], ["V", "8g", 0.1014, 0.2911, 0.8338], ["O", "2c", 0, 0.5, 0.25], ["O", "4f", 0, 0.5, 0.0751], ["O", "4f", 0, 0.5, 0.6115], ["O", "8g", 0.0771, 0.8379, 0.9313], ["O", "8g", 0.0817, 0.8133, 0.2233], ["O", "8g", 0.0964, 0.7485, 0.7546], ["O", "8g", 0.1085, 0.8378, 0.4099], ["O", "8g", 0.191, 0.7604, 0.5794]]}}, "notes_on_the_results": {"notes": ["The crystal's relaxation began in space group I-4 with 40 atoms in the primitive cell, and didn't keep that symmetry.", "Through its 7 O, each Sc shares edges with 5 to 7 Sc and 2 to 3 V, and corners with 1 to 3 Sc and 1 to 2 V. Through its 4 O, V1 shares corners with 8 Sc and 4 V (V–O–V 118 to 121°). Through their 6 O, V2 and V5 each share edges with 5 Sc, and corners with 3 Sc and 4 V (V–O–V 118 to 136°). Through their 6 O, V3 and V4 each share edges with 6 Sc, and corners with 2 Sc and 4 V (V–O–V 121 to 132°).", "Another structure of this formula, one from the Materials Project in space group C2, lies 6 meV per atom above the crystal.", "The magnetic order is undecided, since an order that lay near or below parallel spins in rougher runs has no final run on this structure.", "Occupations of the d shells' natural orbitals, out of 1 for each spin, with U = 1 eV on V: V1, majority 0.36 × 2, 0.35, 0.30, 0.27 and minority 0.35 × 2, 0.34, 0.28, 0.26; V5, majority 0.98, 0.37, 0.28, 0.25, 0.23 and minority 0.32, 0.27, 0.20, 0.17, 0.10; V4, majority 0.98, 0.37, 0.28, 0.26, 0.22 and minority 0.32, 0.27, 0.19, 0.17, 0.10; V3, majority 0.96, 0.95, 0.30, 0.21, 0.14 and minority 0.24, 0.20, 0.11, 0.08, 0.07. Other sites are left out.", "The electrons with a U may settle in several states, and this is the lowest that a search found in this cell. The orbitals with a U have less symmetry than the starting structure, and the atoms were free to follow.", "The band gap is indirect, from the zone-boundary point k = (0.5, −0.5, 0) to the zone-boundary point k = (0.5, 0.5, 0.5). Both edges of the gap belong to the majority spin. The least direct gap within one spin lies at the zone-boundary point k = (0, 0, 0.5). Here k is in the reciprocal axes of the conventional cell."]}, "run_times": {"relaxation_and_ground_state": ["The learned potential PET-OMat, first guess at the structure, which DFT may not use (40 atoms): 8 s on 4 vCPUs (Intel Xeon).", "r²SCAN+U single point, 81 runs: from 16 s (40 atoms, 4×4×4 k-mesh, light settings) to 23 min (160 atoms, 16 k-points, spin-polarised, light settings) on 16 vCPUs (AMD EPYC), summing to 2.9 h.", "r²SCAN+U single point, 3 runs (160 atoms, spin-polarised): from 7.8 min (24 k-points) to 27 min (64 k-points, light settings) on 32 vCPUs, summing to 45 min.", "r²SCAN+U search for the lowest filling of the orbitals (40 atoms, 9 k-points, spin-polarised, light settings): 4.5 min on 4 vCPUs (AMD EPYC).", "r²SCAN+U search for the lowest filling of the orbitals, 2 runs (spin-polarised, light settings): 2.2 min (40 atoms, 8 k-points) and 2.5 min (160 atoms, 2 k-points) on 16 vCPUs (AMD EPYC).", "r²SCAN+U relaxation, 6 runs (spin-polarised): from 78 s (40 atoms, 4×4×4 k-mesh, 6 steps) to 42 min (160 atoms, 12 k-points, 12 steps) on 16 vCPUs (AMD EPYC), summing to 70 min.", "r²SCAN+U relaxation, 2 runs (160 atoms, 24 k-points, spin-polarised): 14 min (7 steps) and 19 min (8 steps) on 32 vCPUs (AMD EPYC).", "r²SCAN+U single point with band energies, 2 runs (40 atoms, 100 k-points, spin-polarised): 3.6 min (bands at 90 k-points) and 5.4 min (bands at 200 k-points) on 16 vCPUs (AMD EPYC).", "Together these used 111 vCPU-hours."]}}